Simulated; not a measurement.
{"formula": "Y2Al3Si2", "space_group": "C2/m", "property": "relaxed structure and formation energy", "method": {"name": "r²SCAN", "program": "dft", "known_error": "On alloys and other crystals with few anions or none in our tests, it missed measured formation enthalpies by 0.05 eV per atom and volumes by 1.5% on average."}, "notes": ["A learned potential took the relaxation's first steps, and DFT finished it. No distortion of lower symmetry was looked for, except any that an order of spins or orbitals brings, so the crystal may be unstable against one.", "The hull is built from a list of measured and predicted phases of these elements, in the same method. Most of those were relaxed by a learned potential and then loosely by DFT, which in a few left the potential's cell as it was.", "In our tests the cohesive energies of 22 transition metals missed by 0.4 eV per atom on average, and a compound carries its elements' errors in proportion.", "The states at the Fermi level are averaged over about 0.1 eV.", "A label such as Al1 counts that element's sites, in the structure's order.", "The formation energy is relative to hcp Y (ferromagnetic in r²SCAN, unlike the real metal; the moments lower it by about 40 meV per atom), fcc Al and diamond Si.", "Our list of phases has no other structure of this formula, so none was compared."], "structure": {"cell": {"a": 10.168, "b": 4.041, "c": 6.61, "beta": 101.09}, "sites": [["Y", "4i", 0.3797, 0, 0.6778], ["Al", "2a", 0, 0, 0], ["Al", "4i", 0.3066, 0, 0.1316], ["Si", "4i", 0.092, 0, 0.6414]], "relaxed_in": "r²SCAN", "before_relaxation": {"source": "a measured one from the Crystallography Open Database", "space_group": "C2/m", "cell": {"a": 10.22, "b": 4.035, "c": 6.617, "beta": 101.36}, "sites": [["Y", "4i", 0.3798, 0, 0.677], ["Al", "2a", 0, 0, 0], ["Al", "4i", 0.3058, 0, 0.1342], ["Si", "4i", 0.0931, 0, 0.6403]]}}, "values": {"formation_energy_eV_per_atom": -0.575, "energy_above_hull_meV_per_atom": 0, "cohesive_energy_eV_per_atom": 4.63, "band_gap_eV": 0.0, "states_at_fermi_level_per_eV_per_atom": 0.27, "unenhanced_sommerfeld_coefficient_mJ_per_K2_per_mol_of_atoms": 0.65, "density_g_per_cm3": 3.92, "volume_Å3_per_atom": 19.03, "magnetic_order": "none", "dimensions_of_bonding": 3, "is_polar": false, "nearest_neighbours_Å": {"Si–Si": 2.38, "Al–Si": 2.61, "Y–Si": 2.89}, "neighbours": {"Y": "5 Si (1 at 2.89, 2 at 2.97 and 2 at 3.00 Å) and 6 Al at 3.02 to 3.23 Å", "Al1": "2 Si at 2.71 Å (180° apart), 4 Y at 3.02 Å and 6 Al (4 at 3.06 and 2 at 3.07 Å)", "Al2": "2 Si at 2.61 Å, 5 Al (2 at 2.77, 2 at 3.06 and 1 at 3.07 Å) and 4 Y (2 at 3.19, 1 at 3.20 and 1 at 3.23 Å)", "Si": "1 Si at 2.38 Å, 3 Al (2 at 2.61 and 1 at 2.71 Å) and 5 Y (1 at 2.89, 2 at 2.97 and 2 at 3.00 Å)"}, "shortest_distances_of_other_pairs_Å": {"Y–Y": 3.7}, "lowest_mixture_of_other_formulas": [{"formula": "YAlSi", "space_group": "Cmcm", "share_of_atoms": 0.857, "formation_energy_eV_per_atom": -0.667, "structure_is_from": "the Materials Project"}, {"formula": "Al", "share_of_atoms": 0.143}], "energy_above_that_mixture_meV_per_atom": -3}, "measured": ["Measured at 293 K: a = 10.220 Å, b = 4.035 Å, c = 6.617 Å and β = 101.36° (Yanson et al., Acta Crystallographica C, 1994; COD 2010029). The relaxed volume is 0.4% smaller. In the measured cell, the relaxed fractional coordinates put every atom within 0.02 Å of its measured place.", "Measured: volume 19.11 Å³/atom (293 K, diffraction)."], "notes_on_the_results": {"notes": ["The relaxed crystal is itself among the listed phases, one from the Materials Project, and the Materials Project or the COD lists a sample in its space group.", "No moments survive from a start with parallel spins."]}, "run_times": {"relaxation_and_ground_state": ["r²SCAN single point, 3 runs (7 atoms): from 4 s (288 k-points, light settings) to 10 s (288 k-points, spin-polarised, light settings) on 4 vCPUs (AMD EPYC), summing to 21 s.", "r²SCAN single point (7 atoms, 750 k-points): 3 s on 16 vCPUs (AMD EPYC).", "r²SCAN relaxation (7 atoms, 300 k-points, 7 steps): 28 s on 16 vCPUs (Intel Xeon).", "r²SCAN single point with band energies (7 atoms, 360 k-points, bands at 432 k-points): 15 s on 16 vCPUs (Intel Xeon).", "Together these used 14 vCPU-minutes."]}}